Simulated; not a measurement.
{"formula": "La2Pt3ZnGa4", "space_group": "P-4m2", "property": "orbital make-up of the electronic states", "method": {"name": "r²SCAN, with Löwdin's projections of the states", "program": "our DFT code", "known_error": "In our tests on 61 crystals, our DFT code and VASP agreed within 0.05 eV on a centre and 1 point on a share nine times in ten, but another choice of orbitals often changes a share by 10 to 60% of itself, and typically moves a centre by 0.1 eV, or by 0.3 for an early metal's d and 0.7 for a metal's p."}, "notes": ["Our DFT code projects the states on free atoms' orbitals, made orthogonal by Löwdin's method, and our own script averages over energy, so counts and shares are approximate.", "A shell's centre is the mean energy of the middle 80% of its filled states, over all its element's atoms, and its marks are the means around their 10% and 90% points. Its count includes its share of the bonds, so a formally empty shell has one too.", "In our tests against measurement (in arXiv:1505.05245 and arXiv:2007.11150), r²SCAN put the d states of Zn and Cd 1.6 to 3.2 eV too high.", "Energies are from the Fermi level, and states are counted down to −12 eV, or −17 for La 5d, Zn 3d, Ga 4s and Ga 4p. A shell may have gaps between its marks, so its centre is a mean and needn't be a level. Weight in a distant band can pull a mark far out, and the centre too.", "Densities of states are of both spins, and are converged to about 5%, except beside narrow peaks and in dips. Those at the Fermi level are averaged over about 0.1 eV, so beside a steep edge they take in its tail.", "The rest of the states lies in shells that aren't named, such as most elements' outer s, or in no orbital, as between the atoms. Most metals' empty p shells aren't projected on, so their neighbours' counts and shares take in part of that weight.", "The d shell of La is wide enough to take in part of the neighbours' states, so its weight in the filled states and at the Fermi level can be too high.", "The f shell of La is empty in the free atom, so its count is mixed in from other states, and its weight in the filled states and at the Fermi level depends much on the projection.", "These states are calculated without spin–orbit coupling, which would split Pt 5d."], "structure": {"cell": {"a": 4.332, "c": 10.443}, "sites": [["La", "2g", 0, 0.5, 0.2528], ["Pt", "1a", 0, 0, 0], ["Pt", "2g", 0, 0.5, 0.6289], ["Zn", "1b", 0.5, 0.5, 0], ["Ga", "1c", 0.5, 0.5, 0.5], ["Ga", "1d", 0, 0, 0.5], ["Ga", "2g", 0, 0.5, 0.8684]], "relaxed_in": "r²SCAN", "starting_structure": "a calculated one from the Alexandria database"}, "values": {"filled_shells": {"La 5d": {"electrons_per_atom": 2.1, "centre_eV": -2.57, "lower_mark_eV": -7.1, "upper_mark_eV": -0.2}, "La 4f": {"electrons_per_atom": 0.2, "centre_eV": -1.86, "lower_mark_eV": -4.8, "upper_mark_eV": -0.2}, "Pt 5d": {"electrons_per_atom": 9.0, "centre_eV": -3.49, "lower_mark_eV": -5.0, "upper_mark_eV": -2.0}, "Zn 3d": {"electrons_per_atom": 9.9, "centre_eV": -7.46, "lower_mark_eV": -7.9, "upper_mark_eV": -7.0}, "Ga 4s": {"electrons_per_atom": 1.2, "centre_eV": -6.63, "lower_mark_eV": -8.9, "upper_mark_eV": -1.5}, "Ga 4p": {"electrons_per_atom": 2.2, "centre_eV": -2.99, "lower_mark_eV": -6.6, "upper_mark_eV": -0.3}}, "states_at_the_fermi_level_per_eV_per_atom": 0.59, "mean_states_per_eV_per_atom_in_ranges_from_the_fermi_level": {"−1.5 to 0 eV": 0.53, "−0.3 to 0 eV": 0.66, "0 to 0.3 eV": 0.5, "0 to 1.5 eV": 0.4}, "shares_at_the_fermi_level_percent": {"Ga 4p": 41, "La 5d": 30, "Pt 5d": 15, "La 4f": 3, "Ga 4s": 3, "the rest": 8}, "states_at_the_fermi_level_per_eV_per_atom_of_its_element": {"La 5d": 0.9, "La 4f": 0.092, "Pt 5d": 0.3, "Zn 3d": 0.016, "Ga 4s": 0.04, "Ga 4p": 0.6}}, "ground_state": {"method": "r²SCAN", "program": "our DFT code", "energy_above_hull_meV_per_atom": 16, "magnetic_order": "none"}, "notes_on_the_results": {"notes": ["Within 1.5 eV of the Fermi level the density of states, per eV and atom and averaged over about 0.1 eV, is highest (0.67) at −0.10 eV. It stays above half of that from −1.48 to +1.28 eV. Within 1.5 eV of the Fermi level it is lowest (0.28) at the upper end of that range."]}, "run_times": {"this_property": ["Our DFT code, r²SCAN single point with density of states (10 atoms, 256 k-points, 1,575-point k-mesh for the density of states): 31 s on 16 vCPUs (AMD EPYC)."]}}